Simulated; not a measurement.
{"material": "Fm-3m Co₂MnSi(110) on Im-3m Ta(110)", "family": "joints between two conductors", "design": {"substrate": "Ta", "film": "Co2MnSi", "fit": 1}, "method": "One abrupt interface between two stoichiometric slabs in vacuum, at 0 K, with the film strained to the substrate. Indices are on the axes of each space group's standard setting. Each crystal was relaxed beforehand in r²SCAN+rVV10 in VASP. The learned potential PET-MAD ranked its faces and endings, and with D3 chose the arrangement, and but for magnetic metals and some other magnets set the film's thinning and inner displacements and each slab's far face, which DFT holds as they are. r²SCAN+rVV10 in our DFT code (PAW, 480 eV, dipole correction) relaxed up to 6 Å on each side of the interface, and the same atoms of each slab alone, for up to three pairs of endings. The values are those of the pair with the highest work of separation less the cost of its two cuts, which is the potential's less what the bare slabs gain in DFT.", "check_against_measurements": {"summary": "The works were compared with published values for 30 pairs. The 6 pairs of solid elements, whose values rest on estimated surface energies, were 0.27 J/m² off (root mean square), but the 24 of a metal on a carbide, nitride or boride, mostly measured as liquid drops and then raised by 28% (the median by which the solid metals' calculated surface energies exceed their liquids' measured surface tensions), were 1.3 J/m² too high on average, and their differences hardly beat predicting none (1.15 against 1.26 J/m²). The work functions of 41 faces, nearly all of elements, were 0.31 eV off, and 0.11 eV too low on average. Works between other compounds, and the distance, are unchecked. About a fifth of the library was added after this comparison: most of its magnets, ordered alloys and semimetals, every crystal of over 24 atoms, and those with Pr, Nd or a noble gas.", "properties": {"work of separation": {"bar": "missed, with an error in a change of 1.18 J/m², against a bar of 0.45 and 1.44 for predicting no change", "least_change_taken_as_resolved": "1.45 J/m²"}, "contact potential": {"bar": "missed, with an error in a change of 0.41 eV, against a bar of 0.30 and 0.82 for predicting no change", "least_change_taken_as_resolved": "0.45 eV"}}}, "warnings": ["Nothing tests how far the two crystals would react in time, or whether this interface could be grown. Other faces, endings or oxygen contents can give very different values."], "substrate": {"formula": "Ta", "space_group": "Im-3m", "lattice_lengths_A": [3.294, 3.294, 3.294], "face": "(110)", "cells_in_the_ending": 1, "outer_planes_before_relaxing": "Ta, Ta at 2.3 Å", "bare_work_function_eV": 4.94}, "film": {"formula": "Co2MnSi", "space_group": "Fm-3m", "lattice_lengths_A": [5.573, 5.573, 5.573], "face": "(110)", "cells_in_the_ending": 1, "outer_planes_before_relaxing": "Co₂MnSi, Co₂MnSi at 2.0 Å", "on_the_relaxed_bare_face": "each element's outermost atom lies at a depth of 0.0 Å for Mn, 0.1 Å for Co and 0.2 Å for Si", "note": "The lattice lengths are the unstrained crystal's, and the bare levels the strained film's.", "bare_work_function_eV": 4.74}, "fit": "2 cells of Co₂MnSi(110) on 6 of Ta(110), with [001] along [1-1-1], in 46.0 Å² and 78 atoms; the film is strained by +2.4% and +2.4% in the plane and −2.6% along its normal", "values": {"work_of_separation_J_per_m2": 4.93, "shortest_distance_across_A": 2.53, "contact_potential_eV": -0.21}, "standard_errors": {}, "definitions": {"work_of_separation_J_per_m2": "The energy to part the interface into two relaxed slabs, with the film still strained.", "shortest_distance_across_A": "The shortest distance between an atom of the substrate and one of the film.", "contact_potential_eV": "The film's work function less the substrate's, on the bare faces that join."}, "search": ["the learned potential PET-MAD, with D3's dispersion, relaxed 32 placings, and has a work of separation of 5.39 J/m² for this one", "Co₂MnSi ends, before relaxing and in one cell of its face, in Co₂MnSi, Co₂MnSi at 2.0 Å", "the potential has no spin, and was given Ni in place of Co", "in the search, ferromagnetic Co₂MnSi kept its bulk's structure throughout"], "other_endings": [], "bonding": "shortest distance across 2.53 Å (Co–Ta, the film's atom first); contacts within 1.17 times their covalent radii and 0.7 Å of both atoms' shortest: Co–Ta 26.1 per nm² at 2.53–3.00 Å, Mn–Ta 8.7 per nm² at 2.65–2.68 Å, Si–Ta 8.7 per nm² at 2.71–2.74 Å", "structure": {"cell_A": [[-5.705, 0.0, 0.0], [0.0, -8.069, 0.0], [0.0, 0.0, 34.56]], "symbols": "Ta Ta Ta Ta Ta Ta Ta Ta Ta Ta Ta Ta Ta Ta Ta Ta Ta Ta Ta Ta Ta Ta Ta Ta Ta Ta Ta Ta Ta Ta Co Co Mn Si Co Co Mn Si Co Co Mn Si Co Co Mn Si Co Co Mn Si Co Co Mn Si Co Co Mn Si Co Co Mn Si Co Co Mn Si Co Co Mn Si Co Co Mn Si Co Co Mn Si", "substrate_atoms": 30, "positions_from_the_learned_potential_A": [[-3.8, -5.38, 6.79], [-2.85, -4.04, 8.99], [-3.8, -5.38, 11.36], [-2.83, -4.03, 13.68], [-3.59, -5.34, 16.01], [-4.75, -2.69, 6.79], [-3.8, -1.35, 8.99], [-4.75, -2.69, 11.36], [-3.82, -1.35, 13.68], [-4.73, -2.7, 16.05], [-0.95, -5.38, 6.79], [-5.71, -4.04, 8.99], [-0.95, -5.38, 11.36], [-5.67, -4.02, 13.68], [-0.76, -5.35, 15.98], [-1.9, -2.69, 6.79], [-0.95, -1.35, 8.99], [-1.9, -2.69, 11.36], [-0.98, -1.36, 13.67], [-1.92, -2.7, 16.05], [-2.85, -0.0, 6.79], [-1.9, -6.72, 8.99], [-2.85, -0.0, 11.36], [-1.9, -6.73, 13.72], [-3.05, -0.05, 16.01], [-5.7, -0.0, 6.79], [-4.75, -6.72, 8.99], [-0.0, -8.07, 11.36], [-4.75, -6.73, 13.72], [-0.17, -0.04, 15.98], [-1.9, -2.7, 27.77], [-4.75, -2.7, 27.77], [-0.47, -4.72, 27.77], [-3.32, -4.72, 27.77], [-4.75, -4.72, 25.85], [-1.9, -4.72, 25.85], [-3.32, -2.7, 25.85], [-0.47, -2.7, 25.85], [-1.9, -2.7, 23.94], [-4.75, -2.7, 23.94], [-0.47, -4.72, 23.94], [-3.32, -4.72, 23.94], [-4.75, -4.72, 22.02], [-1.9, -4.72, 22.02], [-3.32, -2.7, 22.02], [-0.47, -2.7, 22.02], [-1.9, -2.7, 20.1], [-4.75, -2.7, 20.1], [-0.47, -4.72, 20.1], [-3.32, -4.72, 20.1], [-4.75, -4.72, 18.18], [-1.9, -4.72, 18.18], [-3.32, -2.7, 18.18], [-0.47, -2.7, 18.18], [-1.9, -6.73, 27.77], [-4.75, -6.73, 27.77], [-0.47, -0.68, 27.77], [-3.32, -0.68, 27.77], [-4.75, -0.68, 25.85], [-1.9, -0.68, 25.85], [-3.32, -6.73, 25.85], [-0.47, -6.73, 25.85], [-1.9, -6.73, 23.94], [-4.75, -6.73, 23.94], [-0.47, -0.68, 23.94], [-3.32, -0.68, 23.94], [-4.75, -0.68, 22.02], [-1.9, -0.68, 22.02], [-3.32, -6.73, 22.02], [-0.47, -6.73, 22.02], [-1.9, -6.73, 20.1], [-4.75, -6.73, 20.1], [-0.47, -0.68, 20.1], [-3.32, -0.68, 20.1], [-4.75, -0.68, 18.18], [-1.9, -0.68, 18.18], [-3.32, -6.73, 18.18], [-0.47, -6.73, 18.18]], "relaxed_positions_A": [[-3.8, -5.38, 6.79], [-2.85, -4.04, 8.99], [-3.8, -5.38, 11.36], [-2.83, -4.03, 13.63], [-3.65, -5.3, 15.99], [-4.75, -2.69, 6.79], [-3.8, -1.35, 8.99], [-4.75, -2.69, 11.36], [-3.83, -1.35, 13.63], [-4.76, -2.69, 15.95], [-0.95, -5.38, 6.79], [-5.71, -4.04, 8.99], [-0.95, -5.38, 11.36], [-5.68, -4.03, 13.64], [-0.81, -5.34, 16.02], [-1.9, -2.69, 6.79], [-0.95, -1.35, 8.99], [-1.9, -2.69, 11.36], [-0.97, -1.35, 13.64], [-1.89, -2.69, 15.95], [-2.85, -0.0, 6.79], [-1.9, -6.72, 8.99], [-2.85, 0.0, 11.36], [-1.9, -6.73, 13.7], [-3.0, -0.08, 15.99], [-5.7, -0.0, 6.79], [-4.75, -6.72, 8.99], [0.0, -8.07, 11.36], [-4.76, -6.72, 13.7], [-0.13, -0.03, 16.02], [-1.9, -2.69, 27.9], [-4.75, -2.69, 27.9], [-0.47, -4.7, 27.9], [-3.33, -4.7, 27.9], [-4.75, -4.7, 25.98], [-1.9, -4.7, 25.98], [-3.33, -2.69, 25.98], [-0.47, -2.69, 25.98], [-1.9, -2.69, 24.06], [-4.75, -2.69, 24.06], [-0.47, -4.7, 24.06], [-3.33, -4.7, 24.06], [-4.74, -4.7, 22.11], [-1.92, -4.7, 22.11], [-3.33, -2.69, 22.12], [-0.48, -2.69, 22.12], [-1.91, -2.68, 20.18], [-4.75, -2.69, 20.18], [-0.5, -4.7, 20.17], [-3.35, -4.69, 20.16], [-4.82, -4.7, 18.18], [-1.95, -4.69, 18.18], [-3.33, -2.69, 18.19], [-0.47, -2.69, 18.29], [-1.9, -6.72, 27.9], [-4.75, -6.72, 27.9], [-0.47, -0.67, 27.9], [-3.33, -0.67, 27.9], [-4.75, -0.67, 25.98], [-1.9, -0.67, 25.98], [-3.33, -6.72, 25.98], [-0.47, -6.72, 25.98], [-1.9, -6.72, 24.06], [-4.75, -6.72, 24.06], [-0.47, -0.67, 24.06], [-3.33, -0.67, 24.06], [-4.73, -0.67, 22.11], [-1.91, -0.67, 22.11], [-3.33, -6.72, 22.12], [-0.47, -6.72, 22.13], [-1.9, -6.72, 20.17], [-4.75, -6.72, 20.17], [-0.45, -0.67, 20.17], [-3.3, -0.68, 20.16], [-4.71, -0.69, 18.19], [-1.83, -0.68, 18.18], [-3.33, -6.72, 18.23], [-0.47, -6.72, 18.33]], "largest_force_eV_per_A": 0.071}, "run_times": ["structure search with the learned potential PET-MAD and D3 (78 atoms): 96 s on 16 vCPUs (AMD EPYC).", "r²SCAN+rVV10 relaxation of a slab in our DFT code, 3 runs (30 to 78 atoms): 33 to 760 s each on 16 vCPUs (AMD EPYC).", "r²SCAN+rVV10 single point of a slab in our DFT code, 3 runs (30 to 78 atoms): 30 to 528 s each on 16 vCPUs (AMD EPYC, Intel Xeon)."]}